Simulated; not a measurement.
{"formula": "Y3CuO6", "space_group": "P-1", "property": "point defect", "of": {"defect": "V on Cu's site"}, "method": {"name": "r²SCAN supercell at one k-point, searched from several starting structures in PBEsol, relaxed in VASP, given its energies by single points in our DFT code, corrected for its size, and set against HSE06's band edges", "program": "VASP 6.6.1 for the supercells' structures, with our DFT code for their energies, our DFT code for the band edges and the permittivity, and pydefect 0.10.1 for the correction", "known_error": "Twenty-nine levels of Ti to Cu, nearly all in tetrahedral semiconductors, were 0.2 eV from measured ones on average, but both in gaps of over 3.5 eV were 0.8 too high; formation energies were 0.5 eV off for Schottky and Frenkel pairs, nearly all in halides, and a like calculation of neutral oxygen vacancies was 0.8 eV off. All those tests but the oxygen vacancies' had VASP's energies for the supercells, and not our DFT code's. The cells weren't relaxed again in our DFT code, which would usually change the energies only slightly. A capture's relaxation and emission peak are more sensitive to that."}, "notes": ["Charges from +2 to 0 were calculated, in a supercell of 60 atoms whose images lie 9.9 Å apart. There, at one mean-value k-point, away from Γ, VASP relaxed 14 defect structures with PBEsol, and then, with r²SCAN, the best at each charge that the defect held. A relaxation stops, often at its first step in the second functional, once it is predicted to gain under 4 meV more in the first or 8 meV in the second, and that gain is counted. One that runs out of steps may have up to 50 meV left. The size correction (after Kumagai and Oba) uses a static permittivity of 12 to 21 by axis.", "Where V has a partly filled d or f shell, its levels are less sure, since r²SCAN misplaces such a shell.", "Only the nearest neighbours are listed, so longer bonds may be left out.", "The remaining notes are on the crystal's structure and ground state.", "In our tests on oxides and fluorides of Cu or Ag that is beyond divalent, the gap in r²SCAN was typically 45 to 65% narrower than HSE06's, which may itself be too wide."], "caution": "Some of these results are doubtful; see the notes after them.", "structure": {"cell": {"a": 3.579, "b": 5.394, "c": 6.826, "alpha": 91.11, "beta": 102.29, "gamma": 91.53}, "sites": [["Y", "1a", 0, 0, 0], ["Y", "2i", 0.3908, 0.468, 0.73], ["Cu", "1b", 0, 0, 0.5], ["O", "2i", 0.1236, 0.8049, 0.302], ["O", "2i", 0.1499, 0.2904, 0.388], ["O", "2i", 0.4798, 0.7428, 0.9788]], "relaxed_in": "r²SCAN", "starting_structure": "a calculated one from the Open Quantum Materials Database"}, "values": {"host_band_gap_eV": 2.26, "stable_charges": [2, 1, 0], "further_charges_may_be_stable": true, "transition_levels": [{"charges": "+2/+1", "above_valence_band_eV": 1.27, "below_conduction_band_eV": 0.99}, {"charges": "+1/0", "above_valence_band_eV": null, "below_conduction_band_eV": null}], "formation_energy_with_fermi_level_at_valence_band_top_eV": {"+2": -0.28, "+1": 0.99, "0": null}, "formation_energy_with_fermi_level_in_mid_gap_eV": 1.98, "growth_for_these_energies": {"chemical_potentials_from_elements_at_0_K_eV": {"V": -10.03, "Cu": -1.82}, "in_equilibrium_with": ["the phases into which the crystal would decompose, in its place", "solid Y₂O₃ from the Materials Project", "solid Y₂O₂(O₂) (structure by analogy)", "solid YCu₂O₄ from the Materials Project", "solid YVO₄ from the Materials Project"]}, "unpaired_electrons": {"+2": 0, "+1": 1}, "capture_of_a_carrier": {"charge_before": 1, "captures": "hole", "zero_phonon_line_eV": 1.27, "relaxation_energy_eV": null, "mean_phonon_energy_meV": null, "huang_rhys_factor": null, "classical_barrier_to_nonradiative_capture_eV": null, "emission_peak_if_radiative_eV": null, "emission_width_at_300_K_eV": null}}, "ground_state": {"method": "r²SCAN", "program": "our DFT code", "energy_above_hull_meV_per_atom": 20, "magnetic_order": "none"}, "notes_on_the_results": {"notes": ["Aligned by the mean electrostatic potential, HSE06's valence-band top lies 0.73 eV below r²SCAN's, and its conduction-band bottom 0.46 eV above r²SCAN's, whose gap is 1.07 eV with the supercell's settings. Unless it is said below, a deep level stays put while those edges move, so its depth changes by that edge's shift.", "The formation energies and levels are from single points in our DFT code with r²SCAN, at the same k-point, on the structures that VASP relaxed: the perfect cell's and the defect's at charges of +2 and +1. The elements' energies are our DFT code's too, as the chemical potentials are. The structures, the spins, the orbitals that decide which states count, the band masses and the relaxation that follows a capture are VASP's. So are r²SCAN's own gap and band edges above, and the energy by which the perfect crystal traps a carrier, which therefore compares only roughly with the energies here.", "The level (+1/0) isn't given: a further electron may well be held like the one before it, but this method can't show how deeply. It isn't known whether the defect can turn negative.", "At a charge of +2, it has 5 O at 1.79 to 1.90 Å, where Cu had 4 O at 1.83 to 1.87 Å, and lies 0.6 Å off the site, and one O atom has moved 1.0 Å towards the defect's site. At a charge of +1, with one unpaired electron and 59% of the atoms' spin on one Cu, it has 5 O at 1.80 to 1.89 Å, where Cu had 4 O at 1.83 to 1.87 Å, and lies 0.6 Å off the site, and one O atom has moved 1.1 Å towards the defect's site.", "By these energies the crystal can't form from O₂ at 1000 K and 1 bar (−1.10 eV for O), so, of the growths that its competing phases allow, the one that needs the least of that gas is taken, whether or not it is the best. These energies put the crystal 20 meV per atom above its competing phases of other formulas, which is within the functional's error, so it is taken as level with them, which narrows the chemical potentials' range or fixes them.", "At a charge of +1 the defect can capture a hole from the valence-band top, which frees 1.27 eV. The energy that the atoms then give to phonons is uncertain, since before they move the captured carrier may lie partly in a band, so it isn't given, and nor is what follows from it. Any error in HSE06's gap passes into these energies. Transitions within V's own d or f shells weren't calculated. The hole is taken from its band's edge, though by this method it first traps itself in this crystal, by at least 0.58 eV, which would lower the zero-phonon line by as much.", "These numbers aren't settled, and are only for information. With the Fermi level at the valence-band top, the formation energy came out at 3.13 eV or less at a charge of 0. A bound isn't a run's energy, but that of the next charge with a weakly bound carrier added.", "With the Fermi level less than 0.14 eV above the valence-band top its energy is below zero, so it would form until it had pushed the Fermi level back."]}, "run_times": {"this_property": ["Our DFT code, r²SCAN single point, 4 runs: from 9 s (10 atoms, 84 k-points) to 83 s (60 atoms, 1 k-point, spin-polarised, charged cell) on 4 vCPUs, summing to 3.0 min.", "Our DFT code, HSE06 single point with band energies (10 atoms, 128 k-points, bands at 1 k-point): 2.6 min on 16 vCPUs (AMD EPYC).", "Our DFT code, r²SCAN single point with band energies (10 atoms, 144 k-points, bands at 4 k-points): 10 s on 4 vCPUs (AMD EPYC).", "Our DFT code, r²SCAN DFPT Γ-point phonons, permittivity and Born charges with their ground state (10 atoms, 192 k-points, further k-points of its own for the field's response): 38 s on 16 vCPUs (Intel Xeon).", "pydefect, finite-size charge corrections, 12 runs: 2 to 4 s each on 4 vCPUs (AMD EPYC), summing to 30 s.", "Its runs, timed or not, include those on the perfect crystal, and any on an element, but not those behind its hull of competing phases."]}}